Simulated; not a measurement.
{"formula": "MgZn2N2", "space_group": "P-3m1", "property": "spin–orbit splittings at the band edges", "method": {"name": "r²SCAN with spin–orbit coupling", "program": "dft", "known_error": "In our tests on 11 semiconductors with no atom heavier than tellurium, r²SCAN's split-off energies were typically 5% under the measured ones (in Carrier and Wei, arXiv:cond-mat/0403409), while its gaps are usually too narrow, and its spin splittings have had only one test against measurement (Sakano et al., arXiv:1205.3005)."}, "notes": ["The bands, and so the gap, were made self-consistent with spin–orbit coupling, with no atom moved.", "The crystal has an inversion, which with time reversal keeps every level twofold, so no band's spins are split."], "values": {"r²SCAN_gap_without_the_coupling_eV": 0.69, "r²SCAN_gap_with_the_coupling_eV": 0.68, "valence_top_at": "Γ", "conduction_bottom_at": "Γ", "valence_spin_splitting_meV": 0, "valence_spin_splitting_coefficient_α_eV_Å": 0, "conduction_spin_splitting_meV": 0, "conduction_spin_splitting_coefficient_α_eV_Å": 0}, "structure": {"cell": {"a": 3.309, "c": 5.728}, "sites": [["Mg", "1a", 0, 0, 0], ["Zn", "2d", "1/3", "2/3", 0.3478], ["N", "2d", "1/3", "2/3", 0.7664]], "relaxed_in": "r²SCAN", "starting_structure": "a calculated one from the Alexandria database"}, "ground_state": {"method": "r²SCAN", "program": "dft", "energy_above_hull_meV_per_atom": 30, "magnetic_order": "none"}, "notes_on_the_results": {"notes": ["Without the coupling, neither edge is a threefold level that lies clear of the other bands, so no split-off energy is given.", "The remaining notes are on the crystal's structure and ground state.", "At its size, the gap in r²SCAN is typically 20 to 40% too narrow, by our tests, and can be under half the real one."]}, "run_times": {"this_property": ["r²SCAN+SOC single point with band energies (5 atoms, 320 k-points, with a search for the band edges): 8 s on 16 vCPUs (AMD EPYC)."]}}